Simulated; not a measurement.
{"film": "W", "face": "W(110)", "precursor": "W(CH3)6", "co_reactants": ["H2"], "about": "A calculated cycle of thermal atomic layer deposition (ALD), in growth on one face of the film itself, so it says nothing of nucleation on another material. Its values are calculated, and use a measurement only where they say so. The precursor and the process may never have been tried, and volatility wasn't calculated. * marks an adsorbed species, (g) a gas and (s) a solid. Formulas show which atoms are joined, and no multiple bonds.", "caveat": "In rev-vdW-DF2's tests of this slab with Cl, CO and an adatom, a finer k-mesh than the energies' moved an energy of adsorption by up to 0.04 eV (2.1%), a wider cell (where the site was the same) by 0.010 eV (0.5%), and more held layers by 0.02 eV (0.8%), where the percentages are of those energies' mean size.", "series": ["Thermal ALD on W(110) with H2, in which the metal's precursor changes", "Thermal ALD on W(110) from W(CH3)6, in which the co-reactant changes", "Thermal ALD from W(CH3)6 and H2, in which the film or its face changes"], "conditions": "W(CH3)6 at 10 Pa for 2 s, then H2 at 100 Pa for 10 s, each followed by 5 s in vacuum.", "method": {"slab": "The slab was cut from the crystal at rev-vdW-DF2's lattice (a = 3.172 Å), and is 6.7 Å thick, with its lowest 50% of atoms held.", "dft": "Plane-wave PAW DFT in our DFT code. Each adsorbed fragment and each step was calculated alone on a slab about 11 to 14 Å wide. Learned potentials proposed poses and paths, and rev-vdW-DF2 gave the structures and the adsorbates' harmonic vibrations. r²SCAN+rVV10, optB88-vdW and RPBE are single points on those. optB88-vdW is close kin to rev-vdW-DF2, so their agreement shows little. RPBE has no dispersion, and can leave a molecule unbound on those structures, which acts as a false barrier to its landing, so its kinetics means little for bulky precursors.", "network": "The steps were listed by rule: the loss of each ligand, the scissions of small fragments, chosen transfers of H and of ligands, and the ways to volatile products. A step outside that list may be faster. A metal complex or silane that any of our cycles doses is taken only in the pose in which it lands, even where a step makes it on the face. Some have a form that is lower by 0.2 to about 2 eV, so such a step can be far too slow. No step here joins C* to C2*, which can matter. ", "rates": "Harmonic transition-state theory, on the adsorbates' own modes less a saddle's lowest, with those under 50 cm⁻¹ raised to that, and ideal gases with their full entropy. There's no tunnelling, and equivalent paths count once. Diffusion and a molecule's landing in its adsorbed state are assumed to have no barrier. An atom joins or leaves a solid, with no barrier, as a bare adatom. On a flat face a lone one usually lies well above the solid, so the last ligand may leave more easily at a real step or island. A metal atom can also do so with one of the face's O, as at a kink, and in a further run with one halogen. Either can give etching, which may or may not be real. Where DFT's layers of a compound film's own elements, or of Al or Zn, gather into islands, atoms also pass straight between those and the solids, which can speed etching as well as growth, though a step's values are a lone adatom's. Other atoms first have to leave theirs.", "simulation": "Our own mean-field rate equations, with 15 sites a nm² and nothing fitted to measurements, ran from the clean face for up to 100 cycles. Residues can go on building up for thousands, so even a growth that isn't marked as still changing may later fall, or stop. By-products never return, one with a metal, Si or B but no C or H leaves no faster than its vapour pressure in that functional allows (where it isn't also a reactant, and the calculated solids and 100 Pa of O2 can make it up; RPBE's is often many powers of ten above the others', and can give false etching), and the face keeps its structure. In a cycle, residues stay on top and block the face, and a solid that their chemical potentials favour is only noted. The precursor was also run by itself, on the steps that all its cycles on this face share, and once more with its metal's carbides, nitrides, oxides and phosphides free to grow and one atomic layer of the film within reach. Any carbon of its own can also become graphite, with no barrier, in a third such run, and in no other. In those three its own O, and its N except on a nitride, are crowded as its other fragments are. No other solid has a surface of its own, so the model can miss the growth of an oxide that ends a real window. The cycles ended sooner only where they repeated exactly, or were very slow to integrate. Any others are marked as still changing if their deposit varied by over 5% plus 0.005 atoms a nm² in the last 30, unless they swing. A swing's mean can depend on the time steps. Bare foreign adatoms that are under 1e-20 a site name no solid, unless the face also holds islands of them, or bare carbon chains.", "crowding": "A fragment's binding weakens as in DFT's layers of it, or of one with the same two or more atoms other than H, and steeply beyond the densest, which a small cell can make too sharp for a large ligand. Any other, and NH3, is raised by the layer's spreading pressure times its van der Waals footprint, and if it's volatile by at most its binding. Any attraction in DFT's layers is left out, unless single atoms gather into islands. A gas with a calculated vapour pressure counts as volatile above 1e-4 Pa, a sharp switch that can itself start or stop the growth. Only this cycle's own layers lend their curves, so another cycle on this face may crowd the same fragment differently. A molecule that may lie on top of the layer takes almost no room, so one that evaporates slowly can pile up past a layer. A metal complex's saddle is raised as its reactants are, and any other by the mean of its two sides. There are no hydrogen bonds between unlike species, so NH3 and H2O are hindered too much. In 5678 of our rev-vdW-DF2 calculations of a fragment or a saddle in a layer of another, made after this rule was chosen, the mean rise was 0.52 eV, and 0.80 eV by this rule, whose mean error was 0.50 eV (77% of the rises' mean size). 40% of those layers were of O, CO, Cl or F, and 75% on pure metals. A full layer can jam, since a step's products need their whole size in it, which can give a false lack of growth. Growth can be very sensitive to those sizes: making one residue 7% smaller cut one cycle's a hundredfold, and giving fragments that differ only in H their own sizes, in place of one, moved some onsets by over 200 K, in several functionals alike. The model also assumes that H crowds only H, that bare metal atoms crowd only each other, that a co-reactant's own O, N, halogen, Si, B, Al or Zn species crowd only each other (but for O beside a halide or oxide precursor), and that all the rest crowd each other. In DFT's layers those groups do crowd each other. The assumption stands in for a real layer's defects and for reactions on top of it, so the groups' amounts can add up to more than a real face holds. One further run has a single group."}, "checks_against_measurements": ["This model missed our pass mark against published processes (70% of each outcome right, and temperatures within 50 K, better than guessing their median and 75% in order). So did an earlier version, whose cases guided its changes. It ran at its own doses, on flat faces, and is fitted to no case, but wasn't built blind to any. Growth counted, self-limited or not, at any temperature that the paper tried, unless one foreign solid stayed favoured. The figures are rev-vdW-DF2's. Its new cases are too few for a pass. Of 6 processes that grew the metal, it grew it in 3, but all of those are just old cases with one more dose. In 6 that grew an oxide or a nitride, it grew no metal, but nothing else either. For 7 precursors, its temperatures of decomposition were a mean 219 K from the published ones (42% of the absolute temperature; +162 K with its sign), or 120 K (23%; +40 K) if their carbon can become graphite, against 85 K for guessing their median. Many of the published ones are only upper bounds, and one is disputed. On the old cases, which are no test of the changes, it grew the metal in 19 of the 24 that did (RPBE in 4, and rev-vdW-DF2 in 2 if every adsorbate crowds every other), and wrongly in 3 of the 11 that didn't. It was off by 78 K (16%; +58 K) in 18 lowest reported temperatures of growth, against 47 K for guessing, and by 267 K (50%; +255 K) in 8 of decomposition, or 126 K (24%; +37 K) with graphite, against 86 K. Temperatures outside 50 to 650 °C count as those ends, and without graphite 9 of the 15 precursors didn't decompose below 650 °C. Most of the processes that grew the metal burn the ligands of Ru, Rh or Ir, and none confirms the model's growth from a chloride, or of a silicide or an aluminide.", "The model also missed our pass mark on published processes for Co, Cu, Ni, Pt, W and four nitrides, with no silicide or aluminide among them. They were listed beforehand, but the model was then changed after runs on closely related cycles, and a few weren't calculated. In rev-vdW-DF2 it grew the metal in 13 of 15 that did (7 if every adsorbate crowds every other, and 4 in RPBE), though two of those were only a Cu precursor's own decomposition. The count stayed at 13 until more of nitrogen's steps were added, which made it 14, but that came after these results had been seen, so the gain is no test. It grew the metal in just 2 of 12 more that had been set aside as poorer tests. It grew a conducting nitride in 2 of 10 that did, and only from 450 °C. Of 28 that gave an oxide, another nitride or nothing, it wrongly grew the conductor in 11 (4 with that crowding), and nothing in 14. With O₂ or O₃ as the only co-reactant, all 12 processes of Co, Cu, Ni and W really gave oxides, but it gave the metal in 7. It was off by a mean 122 K (23% of the absolute temperature; +89 K with its sign) in 11 lowest reported temperatures of growth, most of all on the nitrides, against 79 K for guessing their median. In 11 temperatures of decomposition, many only bounds and none on Cu or Ni, it was off by 264 K (51%; +264 K), or 135 K (26%; +84 K) with graphite, against 66 K. Those figures count as 650 °C the 2 that didn't grow below that, and the 7 that didn't decompose (1 with graphite).", "Against the tabulated enthalpies of 26 whole reactions of 12 precursors (halides, carbonyls and RuO₄), for each molecule of precursor, the mean absolute error was 1.57 eV (47% of the mean size) in rev-vdW-DF2, 1.59 (47%) in r²SCAN+rVV10, 1.94 (57%) in optB88-vdW and 1.76 (52%) in RPBE. Every one was too far uphill in every method, so the methods' spread doesn't show this error. VASP repeated three of them in all but RPBE, and was a further 0.05 to 0.36 eV uphill (2% to 13% of the error). In rev-vdW-DF2, 93 differences between them of over 0.3 eV (5.1 on average) were 15% off, and 95% had the right sign. So rev-vdW-DF2 missed our pass mark (0.5 eV and 15%). For 3 that burn two precursors' ligands, the mean absolute error was 5.53 eV (8.9% of the mean size) in rev-vdW-DF2, 4.46 (7.1%) in r²SCAN+rVV10, 5.67 (9.1%) in optB88-vdW and 4.88 (7.8%) in RPBE. So rev-vdW-DF2 missed our pass mark (the same).", "Against 15 barriers of small molecules on Ru, Rh, Ir and NiAl, derived from measurements (three are those of functionals that match molecular beams, one of them RPBE), the mean absolute error was 0.41 eV (46% of the mean size) in rev-vdW-DF2, 0.50 (55%) in r²SCAN+rVV10, 0.35 (39%) in optB88-vdW and 0.16 (18%) in RPBE. On average rev-vdW-DF2 put the 7 from the gas 0.56 eV (77%) too low, the 5 splittings on the surface 0.29 eV (31%) too low and the 3 recombinations 0.28 eV (22%) too high. In rev-vdW-DF2, 29 differences between them of over 0.2 eV (0.87 on average) were 58% off, and 86% had the right sign. So rev-vdW-DF2 missed our pass mark (0.2 eV and 25%, with differences under 50% off and 85% right in sign). RPBE met it. Trends between faces are barely tested. No measured case had a halogen, a precursor or a large ligand, or was on Mo or a silicide.", "Against 9 binding energies of H, O and small molecules on Ru, Rh and Ir, derived from measurements, the mean absolute error was 0.33 eV (29% of the mean size) in rev-vdW-DF2, 0.49 (43%) in r²SCAN+rVV10, 0.33 (29%) in optB88-vdW and 0.29 (25%) in RPBE. In rev-vdW-DF2, all of them were too strong. RPBE's error is mostly that of NH₃ and two alkanes, which it binds too weakly or not at all. In rev-vdW-DF2, 7 differences between them of over 0.2 eV (0.61 on average) were 25% off, and 100% had the right sign. So rev-vdW-DF2 missed our pass mark (0.2 eV and 25%, with differences under 50% off and 85% right in sign). Trends between faces are barely tested. No measured case had a halogen, a precursor or a large ligand, or was on Mo or a compound."], "this_network": {"fragments": 27, "steps": {"with a saddle": 38, "with no saddle on their lowest proposed path": 1, "with an estimated top": 3}, "layers": 6}, "how_steps_are_given": "Each functional's list is the reaction energy and the barrier (electronic, in eV), and log10 of the rate constant per second at 200, 300 and 400 °C. All are for the bare face, and count from reactants that lie apart, so crowding changes them. A rate is the constant times each reactant's coverage, and a landing's is for one site at its dose's pressure. The bonds and the prefactor are rev-vdW-DF2's, and the prefactor goes with the electronic barrier at 300 °C. The lists of fastest steps rank only scissions, chosen transfers and desorption, and not additions or most other reverse steps, which may be faster.", "cycle": {"simulation": "rev-vdW-DF2's at 400 °C", "outcome": "no growth of W, with solid WC favoured", "route": "A closed route for one unit of film, which doesn't run at any useful rate. It's pieced together from the commonest steps in any of that simulation's cycles, with a preference for taking up a co-reactant and for ordinary by-products.", "net": {"reaction": "W(CH3)6(g) + 3 H2(g) → W(s) + 6 CH4(g)", "electronic energy, and free energy at 200, 300 and 400 °C with each gas at 1 bar, in eV": {"rev-vdW-DF2": [-7.24, -8.08, -8.34, -8.58], "r²SCAN+rVV10": [-7.5, -8.34, -8.6, -8.84], "optB88-vdW": [-7.0, -7.85, -8.1, -8.34], "RPBE": [-7.81, -8.65, -8.91, -9.15]}, "agreement": "The functionals agree on the sign at 300 °C, where they differ by up to 0.81 eV, or 10% of its mean size.", "by_other_methods": {"about": "Enthalpy at 298 K, partly from measurement. The gases and the solid's free atoms are in each method, in Gaussians, with rev-vdW-DF2's vibrations. The atoms condense by their elements' measured enthalpies of sublimation (CRC Handbook, 2000), and a compound forms from its elements in rev-vdW-DF2. It has no spin–orbit coupling, whose lowering of a heavy atom would put deposition further downhill. No rate or simulation uses it. Against the tabulated enthalpies of 12 reductions of gaseous halides and oxides by H₂, the mean absolute error was 0.46 eV (20% of the mean size) in ωB97M-V, 0.55 (23%) in ωB97M(2) and 0.35 (15%) in CCSD(T). So ωB97M-V missed our pass mark (0.5 eV and 15%). On the 26 reactions by which the slabs' methods were checked, the mean absolute error was 0.72 eV (21% of the mean size) in ωB97M-V, 0.85 (25%) in ωB97M(2) and 0.32 (9.4%) in CCSD(T). On the 3 that burn ligands, the mean absolute error was 1.68 eV (2.7% of the mean size) in ωB97M-V, 1.68 (2.7%) in ωB97M(2) and 0.32 (2.1%) in CCSD(T) (on the 1 that gave a value). No scored case had Rh or Ir.", "enthalpy_at_25_°C_eV": {"CCSD(T)": -7.39, "ωB97M-V": -7.62, "ωB97M(2)": -7.15}}}, "doses": [{"dose": "W(CH3)6", "sum": "W(CH3)6(g) → W(s) + 7 H2(g) + CH4(g) + 5/2 C2*", "steps": [{"step": "W(CH3)6(g) → W(CH3)6*", "rev-vdW-DF2": [-0.84, 0.0, 3.7, 3.6, 3.6], "r²SCAN+rVV10": [-1.05, 0.0, 3.7, 3.6, 3.6], "optB88-vdW": [-0.88, 0.0, 3.7, 3.6, 3.6], "RPBE": [0.32, 0.32, -3.2, -2.5, -2.0]}, {"step": "W(CH3)5* → W(CH3)4* + CH3*", "note": "Its lowest proposed path had no saddle. Any further barrier is the height of a pose on that path over the lowest one.", "rev-vdW-DF2": [-0.69, 0.07, 12.4, 12.5, 12.6], "r²SCAN+rVV10": [-0.83, 0.05, 12.6, 12.6, 12.7], "optB88-vdW": [-0.68, 0.04, 12.6, 12.7, 12.7], "RPBE": [-0.68, 0.0, 13.0, 13.0, 13.0], "log10_prefactor": 13.1}, {"step": "W(CH3)4* → W(CH3)3* + CH3*", "rev-vdW-DF2": [-0.65, 0.05, 12.5, 12.6, 12.7], "r²SCAN+rVV10": [-0.73, 0.03, 12.7, 12.8, 12.8], "optB88-vdW": [-0.64, 0.06, 12.5, 12.5, 12.6], "RPBE": [-0.88, 0.04, 12.6, 12.7, 12.7], "bonds_at_the_saddle": "W–C 2.95 Å", "log10_prefactor": 13.0}, {"step": "W(CH3)3* → W(CH3)2* + CH3*", "rev-vdW-DF2": [-0.95, 0.19, 10.7, 11.0, 11.3], "r²SCAN+rVV10": [-1.1, 0.2, 10.6, 10.9, 11.2], "optB88-vdW": [-0.83, 0.18, 10.8, 11.1, 11.4], "RPBE": [-0.74, 0.22, 10.4, 10.8, 11.1], "bonds_at_the_saddle": "W–C 2.71 Å", "log10_prefactor": 12.7}, {"step": "W(CH3)2* → W(CH2)(CH3)* + H*", "rev-vdW-DF2": [-0.2, 0.4, 10.0, 10.6, 11.0], "r²SCAN+rVV10": [-0.32, 0.43, 9.7, 10.3, 10.8], "optB88-vdW": [-0.07, 0.43, 9.7, 10.3, 10.8], "RPBE": [-0.02, 0.44, 9.6, 10.2, 10.7], "bonds_at_the_saddle": "C–H 1.62 Å", "log10_prefactor": 14.1}, {"step": "W(CH2)(CH3)* → W(CH3)* + CH2*", "rev-vdW-DF2": [0.05, 0.59, 8.0, 9.2, 10.0], "r²SCAN+rVV10": [0.03, 0.58, 8.1, 9.3, 10.1], "optB88-vdW": [-0.04, 0.51, 8.9, 9.9, 10.6], "RPBE": [-0.25, 0.35, 10.6, 11.3, 11.8], "bonds_at_the_saddle": "W–C 2.98 Å", "log10_prefactor": 14.4}, {"step": "W(CH3)* → W* + CH3*", "rev-vdW-DF2": [-0.37, 0.3, 8.1, 8.6, 9.0], "r²SCAN+rVV10": [-0.42, 0.36, 7.4, 8.1, 8.5], "optB88-vdW": [-0.25, 0.35, 7.6, 8.2, 8.6], "RPBE": [-0.01, 0.62, 4.7, 5.8, 6.6], "bonds_at_the_saddle": "W–C 2.70 Å", "log10_prefactor": 11.3}, {"step": "CH3* → CH2* + H*", "times": "4", "rev-vdW-DF2": [-0.43, 0.58, 8.4, 9.3, 10.0], "r²SCAN+rVV10": [-0.52, 0.62, 8.0, 8.9, 9.6], "optB88-vdW": [-0.39, 0.6, 8.1, 9.1, 9.7], "RPBE": [-0.39, 0.62, 8.0, 9.0, 9.7], "bonds_at_the_saddle": "C–H 1.69 Å", "log10_prefactor": 14.4}, {"step": "CH2* → CH* + H*", "times": "5", "rev-vdW-DF2": [-0.88, 0.18, 11.9, 12.1, 12.2], "r²SCAN+rVV10": [-1.08, 0.09, 12.8, 12.9, 12.9], "optB88-vdW": [-0.86, 0.22, 11.4, 11.7, 11.9], "RPBE": [-0.92, 0.15, 12.2, 12.3, 12.5], "bonds_at_the_saddle": "C–H 1.46 Å", "log10_prefactor": 13.7}, {"step": "CH* → C* + H*", "times": "5", "rev-vdW-DF2": [0.11, 1.28, 0.6, 2.8, 4.4], "r²SCAN+rVV10": [0.01, 1.27, 0.7, 2.9, 4.4], "optB88-vdW": [0.17, 1.33, 0.1, 2.3, 4.0], "RPBE": [0.25, 1.32, 0.2, 2.5, 4.1], "bonds_at_the_saddle": "C–H 1.58 Å", "log10_prefactor": 14.1}, {"step": "W(CH3)6* + H* → W(CH3)5* + CH4*", "note": "Its top isn't a converged saddle, but is held where a learned potential's was. In DFT further bonds parted beyond its top.", "rev-vdW-DF2": [-3.4, 0.3, 9.3, 9.8, 10.2], "r²SCAN+rVV10": [-3.56, 0.31, 9.2, 9.7, 10.1], "optB88-vdW": [-3.08, 0.32, 9.1, 9.7, 10.1], "RPBE": [-2.66, 0.39, 8.3, 9.0, 9.5], "log10_prefactor": 12.5}, {"step": "CH4* → CH4(g)", "rev-vdW-DF2": [0.12, 0.12, 11.3, 11.3, 11.3], "r²SCAN+rVV10": [0.15, 0.15, 11.0, 11.0, 11.1], "optB88-vdW": [0.15, 0.15, 10.9, 11.0, 11.0], "RPBE": [-0.07, 0.0, 13.0, 13.0, 12.7], "log10_prefactor": 12.4}, {"step": "2 C* → C2*", "times": "5/2", "rev-vdW-DF2": [-0.17, 1.71, -4.8, -1.7, 0.5], "r²SCAN+rVV10": [-0.07, 1.87, -6.5, -3.1, -0.7], "optB88-vdW": [-0.24, 1.65, -4.1, -1.1, 1.0], "RPBE": [-0.37, 1.5, -2.5, 0.2, 2.2], "bonds_at_the_saddle": "C–C 2.04 Å", "log10_prefactor": 13.4}, {"step": "2 H* → H2*", "times": "7", "rev-vdW-DF2": [1.03, 1.07, 2.5, 4.6, 6.0], "r²SCAN+rVV10": [1.21, 1.23, 0.6, 3.0, 4.8], "optB88-vdW": [1.0, 1.05, 2.8, 4.7, 6.1], "RPBE": [1.01, 1.06, 2.7, 4.7, 6.1], "bonds_at_the_saddle": "H–H 1.05 Å", "log10_prefactor": 14.0}, {"step": "H2* → H2(g)", "times": "7", "rev-vdW-DF2": [0.43, 0.43, 10.3, 11.0, 11.5], "r²SCAN+rVV10": [0.58, 0.58, 8.8, 9.7, 10.4], "optB88-vdW": [0.37, 0.37, 11.0, 11.5, 11.9], "RPBE": [0.25, 0.25, 12.2, 12.6, 12.8], "log10_prefactor": 14.8}, {"step": "W* → W(s)", "reaction_energy_eV": {"rev-vdW-DF2": -1.3, "r²SCAN+rVV10": -1.36, "optB88-vdW": -1.22, "RPBE": -1.2}}]}, {"dose": "H2", "sum": "10 H2(g) + 5/2 C2* → 5 CH4(g)", "steps": [{"step": "H2(g) → H2*", "times": "10", "rev-vdW-DF2": [-0.43, 0.0, 5.8, 5.7, 5.7], "r²SCAN+rVV10": [-0.58, 0.0, 5.8, 5.7, 5.7], "optB88-vdW": [-0.37, 0.0, 5.8, 5.7, 5.7], "RPBE": [-0.25, 0.0, 5.8, 5.7, 5.7]}, {"step": "H2* → 2 H*", "times": "10", "rev-vdW-DF2": [-1.03, 0.04, 13.0, 13.1, 13.0], "r²SCAN+rVV10": [-1.21, 0.02, 13.0, 13.1, 13.1], "optB88-vdW": [-1.0, 0.06, 12.9, 12.9, 12.9], "RPBE": [-1.01, 0.05, 13.0, 13.0, 13.0], "bonds_at_the_saddle": "H–H 1.05 Å", "log10_prefactor": 13.4}, {"step": "C2* + H* → CHC*", "times": "5/2", "rev-vdW-DF2": [0.15, 1.16, 1.2, 3.4, 4.9], "r²SCAN+rVV10": [0.28, 1.31, -0.4, 2.0, 3.7], "optB88-vdW": [0.13, 1.17, 1.1, 3.3, 4.8], "RPBE": [0.12, 1.2, 0.8, 3.0, 4.6], "bonds_at_the_saddle": "C–H 1.61 Å", "log10_prefactor": 13.6}, {"step": "CHC* + H* → C2H2*", "times": "5/2", "rev-vdW-DF2": [0.01, 1.15, 1.4, 3.6, 5.1], "r²SCAN+rVV10": [0.11, 1.32, -0.4, 2.1, 3.8], "optB88-vdW": [-0.02, 1.16, 1.4, 3.5, 5.0], "RPBE": [-0.02, 1.19, 1.0, 3.2, 4.8], "bonds_at_the_saddle": "C–H 1.66 Å", "log10_prefactor": 13.7}, {"step": "C2H2* → 2 CH*", "times": "5/2", "rev-vdW-DF2": [-0.2, 1.08, 2.3, 4.3, 5.6], "r²SCAN+rVV10": [-0.34, 1.09, 2.2, 4.2, 5.5], "optB88-vdW": [-0.21, 1.08, 2.4, 4.3, 5.7], "RPBE": [-0.24, 1.09, 2.2, 4.2, 5.6], "bonds_at_the_saddle": "C–C 1.97 Å", "log10_prefactor": 13.8}, {"step": "CH* + H* → CH2*", "times": "5", "rev-vdW-DF2": [0.88, 1.07, 1.9, 3.9, 5.3], "r²SCAN+rVV10": [1.08, 1.17, 0.8, 3.0, 4.5], "optB88-vdW": [0.86, 1.09, 1.7, 3.7, 5.1], "RPBE": [0.92, 1.08, 1.8, 3.8, 5.2], "bonds_at_the_saddle": "C–H 1.46 Å", "log10_prefactor": 13.2}, {"step": "CH2* + H* → CH3*", "times": "5", "rev-vdW-DF2": [0.43, 1.01, 2.6, 4.5, 5.9], "r²SCAN+rVV10": [0.52, 1.14, 1.2, 3.4, 4.9], "optB88-vdW": [0.39, 1.0, 2.7, 4.6, 6.0], "RPBE": [0.39, 1.01, 2.6, 4.5, 5.9], "bonds_at_the_saddle": "C–H 1.69 Å", "log10_prefactor": 13.4}, {"step": "CH3* + H* → CH4*", "times": "5", "rev-vdW-DF2": [0.86, 1.56, -2.5, 0.6, 2.7], "r²SCAN+rVV10": [1.15, 1.82, -5.2, -1.7, 0.7], "optB88-vdW": [0.69, 1.47, -1.5, 1.3, 3.3], "RPBE": [0.42, 1.4, -0.8, 2.0, 3.9], "bonds_at_the_saddle": "C–H 1.50 Å", "log10_prefactor": 14.3}, {"step": "CH4* → CH4(g)", "times": "5", "values": "as above"}]}]}, "competing_reactions": {"fastest_steps_of_each_reactant_and_ligand": {"W(CH3)6*": [{"step": "W(CH3)6* → W(CH3)5* + CH3*", "rev-vdW-DF2": [-4.26, 0.04, 11.7, 11.7, 11.8], "r²SCAN+rVV10": [-4.71, 0.02, 12.0, 12.0, 12.0], "optB88-vdW": [-3.77, 0.09, 11.2, 11.3, 11.4], "RPBE": [-3.08, 0.17, 10.4, 10.6, 10.8], "bonds_at_the_saddle": "W–C 2.31 Å", "log10_prefactor": 12.1}, {"step": "W(CH3)6* → W(CH2)(CH3)5* + H*", "rev-vdW-DF2": [-3.23, 0.41, 9.3, 9.9, 10.2], "r²SCAN+rVV10": [-3.65, 0.43, 9.1, 9.7, 10.1], "optB88-vdW": [-2.73, 0.47, 8.7, 9.3, 9.8], "RPBE": [-1.92, 0.58, 7.5, 8.3, 9.0], "bonds_at_the_saddle": "C–H 1.49 Å", "log10_prefactor": 13.5}, {"step": "W(CH3)6* + H* → W(CH3)5* + CH4*", "values": "as above"}, {"step": "W(CH3)6* → W(CH3)6(g)", "rev-vdW-DF2": [0.84, 0.84, 7.5, 9.0, 10.0], "r²SCAN+rVV10": [1.05, 1.05, 5.2, 7.1, 8.4], "optB88-vdW": [0.88, 0.88, 7.1, 8.7, 9.7], "RPBE": [-0.32, 0.0, 13.0, 13.1, 13.1], "log10_prefactor": 16.4}], "H2*": [{"step": "H2* → 2 H*", "values": "as above"}, {"step": "H2* → H2(g)", "values": "as above"}], "CH3*": [{"step": "CH3* → CH2* + H*", "values": "as above"}, {"step": "CH3* → CH3(g)", "rev-vdW-DF2": [2.71, 2.71, -11.5, -6.5, -3.1], "r²SCAN+rVV10": [2.76, 2.76, -11.9, -6.9, -3.4], "optB88-vdW": [2.58, 2.58, -10.0, -5.3, -2.1], "RPBE": [2.09, 2.09, -4.8, -1.1, 1.5], "log10_prefactor": 17.3}]}, "the_precursor_alone": {"about": "One dose and purge of the precursor on the clean face at 400 °C, in rev-vdW-DF2's simulation.", "gases_given_off_less_taken_up_per_nm2": {"H2(g)": 21, "W(CH3)6(g)": -2.3, "CH4(g)": 0.006}, "left_on_each_nm2": {"C2*": 7.0}, "one_of_its_routes": "W(CH3)6(g) → W(s) + 9 H2(g) + 3 C2*", "steps": [{"step": "W(CH3)6(g) → W(CH3)6*", "values": "as above"}, {"step": "W(CH3)6* → W(CH3)5* + CH3*", "values": "as above"}, {"step": "W(CH3)5* → W(CH3)4* + CH3*", "values": "as above"}, {"step": "W(CH3)4* → W(CH3)3* + CH3*", "values": "as above"}, {"step": "W(CH3)3* → W(CH3)2* + CH3*", "values": "as above"}, {"step": "W(CH3)2* → W(CH2)(CH3)* + H*", "values": "as above"}, {"step": "W(CH2)(CH3)* → W(CH3)* + CH2*", "values": "as above"}, {"step": "W(CH3)* → W(CH2)* + H*", "rev-vdW-DF2": [-0.41, 0.39, 8.5, 9.0, 9.4], "r²SCAN+rVV10": [-0.53, 0.47, 7.7, 8.3, 8.8], "optB88-vdW": [-0.24, 0.49, 7.5, 8.1, 8.6], "RPBE": [0.02, 0.7, 5.2, 6.3, 7.1], "bonds_at_the_saddle": "C–H 1.56 Å", "log10_prefactor": 12.5}, {"step": "W(CH2)* → W* + CH2*", "rev-vdW-DF2": [-0.39, 0.22, 10.5, 10.8, 11.1], "r²SCAN+rVV10": [-0.41, 0.2, 10.6, 11.0, 11.2], "optB88-vdW": [-0.41, 0.21, 10.5, 10.9, 11.2], "RPBE": [-0.43, 0.22, 10.4, 10.8, 11.1], "bonds_at_the_saddle": "W–C 3.13 Å", "log10_prefactor": 12.8}, {"step": "CH3* → CH2* + H*", "times": "4", "values": "as above"}, {"step": "CH2* → CH* + H*", "times": "6", "values": "as above"}, {"step": "CH* → C* + H*", "times": "6", "values": "as above"}, {"step": "2 C* → C2*", "times": "3", "values": "as above"}, {"step": "2 H* → H2*", "times": "9", "values": "as above"}, {"step": "H2* → H2(g)", "times": "9", "values": "as above"}, {"step": "W* → W(s)", "values": "as above"}]}, "by_thermodynamics": {"about": "Each reactant's most favourable overall reaction by itself or with the film, whatever its rate, among the calculated solids and this network's gases, by rev-vdW-DF2's free energy at 300 °C.", "W(CH3)6": {"reaction": "5 W(s) + W(CH3)6(g) → 6 WC(s) + 9 H2(g)", "electronic energy, and free energy at 200, 300 and 400 °C with each gas at 1 bar, in eV": {"rev-vdW-DF2": [-3.92, -9.65, -10.49, -11.33], "r²SCAN+rVV10": [-2.99, -8.71, -9.55, -10.39], "optB88-vdW": [-3.48, -9.2, -10.04, -10.88], "RPBE": [-1.57, -7.3, -8.13, -8.98]}, "agreement": "The functionals agree on the sign at 300 °C, where they differ by up to 2.36 eV, or 25% of its mean size."}, "H2": "none"}, "decomposition_in_the_gas": {"method": "Single points in Gaussian bases in our DFT code, on PBE0-D3(BJ) structures, for the single steps that a search with the learned potential OrbMol-v2 found likeliest. Saddles have transition-state theory's rates, and bonds that break without one a ceiling, from rejoining at every collision. The rates are for 10 Pa of the vapour in 100 Pa of N2, and are forward ones alone, so less is lost where the products rejoin. Surfaces, chains and routes of several steps aren't counted, and can be far faster. Against 5 measured rates of silanes' and aluminium alkyls' eliminations at high pressure, the rates were off by a mean factor of 18.1 in ωB97M-V, 19.8 in PBE0-D3(BJ) and 86.0 in r²SCAN-D4. As free-energy barriers, in ωB97M-V, 8 differences between them of over 0.2 eV (0.68 on average) were 29% off, and 100% had the right sign. So ωB97M-V missed our pass mark (tenfold, with differences under 50% off and 85% right in sign). No transition metal's rate was checked, nor the slowing at low pressure. These rates aren't in the simulation.", "W(CH3)6": {"fastest_at_400_°C": "W(CH3)6 → W(CH3)5 + CH3", "log10 of a ceiling on the calculated channels' forward rate per second at 200, 300 and 400 °C": {"ωB97M-V": [3.1, 5.5, 6.3], "PBE0-D3(BJ)": [3.7, 5.7, 6.4], "r²SCAN-D4": [4.3, 5.9, 6.5], "ωB97M(2)": [1.8, 4.8, 6.1], "CCSD(T)": [2.6, 5.3, 6.2]}}, "H2": {"fastest_at_400_°C": "H2 → 2 H", "log10 of a ceiling on the calculated channels' forward rate per second at 200, 300 and 400 °C": {"ωB97M-V": [-39.8, -31.6, -25.8], "PBE0-D3(BJ)": [-38.0, -30.1, -24.5], "r²SCAN-D4": [-39.4, -31.3, -25.6], "ωB97M(2)": [-39.8, -31.6, -25.8], "CCSD(T)": [-40.2, -31.9, -26.1]}}}}, "simulated_growth": {"about": "Simulated every 25 °C. Growth is the metal's atoms a nm² in the last cycle, and counts from 0.15. It's unlimited, as in chemical vapour deposition, if it's over 30 or if a dose of the precursor by itself still deposits over a quarter as much after 200 to 1,900 s of it, on the shared steps, which lack any traps or routes that this cycle's add. That deposit may then still be changing, by tenfold or more. What one reactant deposits otherwise is named at about that share, and etching is a net loss of the metal. Such rates assume an endless supply of gas. Self-limited growth needn't be saturated, since the cycle may clear the residues that stop a reactant by itself. A window is where growth is self-limited, the metal's share of the deposit is within 9 at.% of the film's, the precursor doesn't go on depositing with its residues, and no foreign solid is named. One is named only if it's favoured at the end of every dose (in unlimited growth, of the precursor's), among the elements and the incomplete set of compounds, nearly all binary, that were calculated. The face also has to hold over one atom a nm² of each of its foreign elements, even if only in whole ligands, so a solid may be favoured within a window too. Of several, the one that gains most for each of its atoms is named, though another may be more stable. All four functionals put every checked deposition from a halide, a carbonyl or RuO4 too far uphill, by about half of its enthalpy's mean size, so a lack of growth, or etching, may be false even where they agree.", "doubt": "The precursor's carbon has no sink in the model's main runs, so any that stays shuts the face, and limits the growth by assumption. A lack of deposition by the precursor alone, or a window's upper end, is therefore no sign that it's stable. In the other limit, if its carbon can also become graphite with no barrier, which may be too easy, the precursor alone first goes on depositing at 100 °C in rev-vdW-DF2. Only bare C atoms and chains become graphite, so any other fragments can jam the face, and delay that by over 100 K.", "rev-vdW-DF2": {"outcomes": {"50 to 75 °C": "no growth of W, with solid C favoured", "100 to 650 °C": "no growth of W, with solid WC favoured"}, "°C": [100, 150, 200, 250, 300, 350, 400], "W in a cycle": [0, 0, 0, 0, 0, 0, 0], "W from the precursor alone, with no sink for its carbon": [0, 0, 0, 0, 0, 0, 0], "W from the precursor alone, if its residues can form solids, and its carbon graphite, with no barrier": [0.99, 6.3, 6.4, 5.9, 5.5, 5.4, 5.5], "C left in broken ligands by its first dose": [14, 14, 13, 13, 14, 14, 14], "at_400_°C_where_the_cycles_give_no_growth": {"left_on_each_nm2": {"C2*": 7.0}, "most_limiting_step": "CH2CH* + H* → C2H4*, in the dose and purge of H2. Its barrier on the bare face is 0.96 eV. Made ten times faster both ways, it raises the growth a few cycles later from 0.002 to 0.0083, the most of 20 tried that pile up no residue. Over the last 20 of 200 more cycles the mean growth is 0.0083 with that haste, and 0.002 without."}}, "r²SCAN+rVV10": {"outcomes": {"50 to 100 °C": "no growth of W, with solid C favoured", "125 to 650 °C": "no growth of W, with solid WC favoured"}, "°C": [100, 150, 200, 250, 300, 350, 400], "W in a cycle": [0, 0, 0, 0, 0, 0, 0], "W from the precursor alone, with no sink for its carbon": [0, 0, 0, 0, 0, 0, 0], "W from the precursor alone, if its residues can form solids, and its carbon graphite, with no barrier": [0.026, 2.0, 8.6, 8.2, 7.7, 7.4, 7.4], "C left in broken ligands by its first dose": [14, 14, 14, 14, 14, 14, 14], "at_400_°C_where_the_cycles_give_no_growth": {"left_on_each_nm2": {"C2*": 7.0}, "most_limiting_step": "CH2CH* + H* → C2H4*, in the dose and purge of H2. Its barrier on the bare face is 1.08 eV. Made ten times faster both ways, it raises the growth a few cycles later from 0.0013 to 0.0033, the most of 22 tried that pile up no residue. Over the last 20 of 200 more cycles the mean growth is 0.0033 with that haste, and 0.0013 without."}}, "optB88-vdW": {"outcomes": {"50 to 100 °C": "no growth of W, with solid C favoured", "125 to 400 °C": "no growth of W, with solid WC favoured", "425 °C": "no growth of W, with solid C favoured", "450 to 650 °C": "no growth of W, with solid WC favoured"}, "°C": [100, 150, 200, 250, 300, 350, 400], "W in a cycle": [0, 0, 0, 0, 0, 0, 0], "W from the precursor alone, with no sink for its carbon": [0, 0, 0, 0, 0, 0, 0], "W from the precursor alone, if its residues can form solids, and its carbon graphite, with no barrier": [0.73, 4.9, 5.8, 5.2, 4.7, 4.4, 4.3], "C left in broken ligands by its first dose": [13, 14, 13, 13, 14, 14, 14], "at_400_°C_where_the_cycles_give_no_growth": {"left_on_each_nm2": {"C2*": 7.0, "C*": 0.07}, "most_limiting_step": "CH2CH* + H* → C2H4*, in the dose and purge of H2. Its barrier on the bare face is 0.95 eV. Made ten times faster both ways, it raises the growth a few cycles later from 0.0012 to 0.0071, the most of 22 tried that pile up no residue. Over the last 20 of 200 more cycles the mean growth is 0.0071 with that haste, and 0.0012 without."}}, "RPBE": {"outcomes": {"50 to 650 °C": "no growth of W"}, "°C": [100, 150, 200, 250, 300, 350, 400], "W in a cycle": [0, 0, 0, 0, 0, 0, 0], "W from the precursor alone, with no sink for its carbon": [0, 0, 0, 0, 0, 0, 0], "W from the precursor alone, if its residues can form solids, and its carbon graphite, with no barrier": [0, 0, 0, 0, 0, 0, 0], "C left in broken ligands by its first dose": [0, 0, 0, 0, 0, 0, 0.0089], "at_400_°C_where_the_cycles_give_no_growth": {"left_on_each_nm2": {"C2*": 0.33, "C*": 0.14}, "most_limiting_step": "The face is still slowly filling with C, of which the doses remove less than they bring."}}, "rev-vdW-DF2, if every adsorbate crowds every other": {"50 to 650 °C": "no growth of W, with solid WC favoured"}}, "one_simulated_cycle": {"about": "Cycle 5 of rev-vdW-DF2's simulation at 400 °C, on each nm². Only the largest amounts are given.", "doses": [{"dose": "W(CH3)6", "gases_given_off_less_taken_up": {"H2(g)": 0.018}, "left_after_its_purge": {"C2*": 7.0}}, {"dose": "H2", "gases_given_off_less_taken_up": {"H2(g)": -0.012, "C2H4(g)": 0.0058}, "left_after_its_purge": {"C2*": 7.0}}]}, "simulated_window_up_to_400_°C": {"rev-vdW-DF2": "none", "r²SCAN+rVV10": "none", "optB88-vdW": "none", "RPBE": "none", "agreement": "No functional has one.", "rev-vdW-DF2, if every adsorbate crowds every other": "none"}}